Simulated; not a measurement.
{"formula": "LaCu5Au7", "space_group": "Imm2", "property": "Mössbauer parameters", "of": {"nucleus": "197Au"}, "method": {"name": "r²SCAN", "program": "dft", "known_error": "Those of linear gold(I) were 11 to 38% too small, and those of square-planar gold(III) up to 1.9 mm/s off, most of all where the measured one is near zero."}, "notes": ["Spin–orbit coupling is left out, which can move the gradients at and beside Au. In our tests it moved some heavy elements' by next to nothing, and Bi's in Bi₂Se₃ by over half.", "The line was fitted to shifts from −1.47 to +2.45 mm/s, so one outside that range may be further off."], "structure": {"cell": {"a": 5.226, "b": 9.065, "c": 9.083}, "sites": [["La", "2a", 0, 0, 0], ["Cu", "2b", 0, 0.5, 0.2625], ["Cu", "8e", 0.249, 0.2551, 0.2456], ["Au", "2a", 0, 0, 0.3432], ["Au", "2a", 0, 0, 0.6632], ["Au", "2b", 0, 0.5, 0.7222], ["Au", "4d", 0, 0.2915, 0.4908], ["Au", "4d", 0, 0.3434, 0.0009]], "relaxed_in": "r²SCAN", "starting_structure": "a calculated one from the Alexandria database"}, "values": {"sites": {"Au1": {"isomer_shift_mm_per_s": null, "quadrupole_splitting_mm_per_s": 1.8, "Vzz_1e21_V_per_m2": 16.9, "asymmetry": 0.09, "Vzz_axis": "along c (along its bonds to Au and La)"}, "Au2": {"isomer_shift_mm_per_s": null, "quadrupole_splitting_mm_per_s": 1.93, "Vzz_1e21_V_per_m2": 18.0, "asymmetry": 0.23, "Vzz_axis": "along c (towards a neighbouring Au)"}, "Au3": {"isomer_shift_mm_per_s": null, "quadrupole_splitting_mm_per_s": -1.43, "Vzz_1e21_V_per_m2": -13.5, "asymmetry": 0.06, "Vzz_axis": "along b"}, "Au4": {"isomer_shift_mm_per_s": null, "quadrupole_splitting_mm_per_s": -1.97, "Vzz_1e21_V_per_m2": -18.5, "asymmetry": 0.17, "Vzz_axis": "at 30° to its shortest bond (to Cu)"}, "Au5": {"isomer_shift_mm_per_s": null, "quadrupole_splitting_mm_per_s": 1.68, "Vzz_1e21_V_per_m2": 15.0, "asymmetry": 0.6, "Vzz_axis": "along b (towards a neighbouring Au)"}}}, "ground_state": {"method": "r²SCAN", "program": "dft", "energy_above_hull_meV_per_atom": 14, "magnetic_order": "none"}, "notes_on_the_results": {"notes": ["The parameters are for atoms at rest. Velocities are for the γ ray of 77.3 keV. The splitting has the sign of eQVzz, for the ground level's tabulated quadrupole moment Q of +547 mb (Stone, IAEA, INDC(NDS)-0833, 2021). A site's number counts its element's sites in the structure's order.", "At Au1 the isomer shift comes out as +1.76 mm/s.", "At Au2 the isomer shift comes out as +2.90 mm/s.", "At Au3 the isomer shift comes out as +2.19 mm/s.", "At Au4 the isomer shift comes out as +2.79 mm/s.", "At Au5 the isomer shift comes out as +2.15 mm/s.", "By Löwdin's projections in the DFT code, Au1's d orbitals hold 9.76 electrons, and dxy + dx²−y² − (dxz + dyz)/2 − dz² is +0.03, with z along the axis of Vzz; Au2's d orbitals hold 9.74 electrons, and dxy + dx²−y² − (dxz + dyz)/2 − dz² is +0.03, with z along the axis of Vzz; Au4's d orbitals hold 9.71 electrons, and dxy + dx²−y² − (dxz + dyz)/2 − dz² is +0.01, with z along the axis of Vzz. These counts move charge from anions to cations, so they compare only between sites with like neighbours, and to about 0.03 electron. A positive imbalance makes Vzz more positive, but uneven p orbitals, which aren't counted, often outweigh it.", "The isomer shift is against a source in Pt, from the density at the nucleus by a straight line that is fitted to the measured shifts of 12 sites. It misses those by nearly a fifth of their range, so the shift isn't given as a value."]}, "run_times": {"this_property": ["r²SCAN single point with electric field gradients (13 atoms, 864 k-points): 2.0 min on 4 vCPUs (Intel Xeon).", "r²SCAN single point with electric field gradients on a coarser k-mesh as a check (13 atoms, 500 k-points): 60 s on 4 vCPUs (Intel Xeon).", "r²SCAN single point (13 atoms, 500 k-points): 33 s on 16 vCPUs (AMD EPYC).", "Together these used 21 vCPU-minutes."]}}